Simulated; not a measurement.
{"formula": "Ba2Cu2O3", "space_group": "C2/m", "property": "spin–orbit splittings at the band edges", "method": {"name": "r²SCAN with spin–orbit coupling", "program": "dft", "known_error": "In our tests on 11 semiconductors with no atom heavier than tellurium, r²SCAN's split-off energies were typically 5% under the measured ones (in Carrier and Wei, arXiv:cond-mat/0403409), while its gaps are usually too narrow, and its spin splittings have had only one test against measurement (Sakano et al., arXiv:1205.3005)."}, "notes": ["The bands, and so the gap, were made self-consistent with spin–orbit coupling, with no atom moved.", "The crystal has an inversion, which with time reversal keeps every level twofold, so no band's spins are split.", "Coordinates of k are in the reciprocal axes of the conventional cell.", "The remaining notes are on the crystal's structure and ground state.", "r²SCAN binds monovalent Cu in oxides too weakly against divalent Cu and the metal, by about 0.1 eV for each Cu atom in our test against measurement. So it makes Cu₂O unstable against CuO and Cu, though the real one is stable.", "r²SCAN puts Cu's and Ag's filled d levels too high, so such a compound's gap is typically 0.8 to 1.5 eV too narrow, and can close."], "values": {"r²SCAN_gap_without_the_coupling_eV": 2.17, "r²SCAN_gap_with_the_coupling_eV": 2.13, "valence_top_at": "zone-boundary point k = (1, 0, −0.5)", "conduction_bottom_at": "Γ", "valence_spin_splitting_meV": 0, "valence_spin_splitting_coefficient_α_eV_Å": 0, "conduction_spin_splitting_meV": 0, "conduction_spin_splitting_coefficient_α_eV_Å": 0}, "structure": {"cell": {"a": 13.338, "b": 4.073, "c": 5.584, "beta": 103.07}, "sites": [["Ba", "4i", 0.3659, 0, 0.7064], ["Cu", "4i", 0.0838, 0, 0.7864], ["O", "2a", 0, 0, 0], ["O", "4i", 0.17, 0, 0.59]], "relaxed_in": "r²SCAN", "starting_structure": "a calculated one from the Alexandria database"}, "ground_state": {"method": "r²SCAN", "program": "dft", "energy_above_hull_meV_per_atom": 41, "magnetic_order": "none"}, "notes_on_the_results": {"notes": ["Without the coupling, neither edge is a threefold level that lies clear of the other bands, so no split-off energy is given."]}, "run_times": {"this_property": ["r²SCAN+SOC single point with band energies (7 atoms, 72 k-points, with a search for the band edges): 93 s on 16 vCPUs (Intel Xeon)."]}}